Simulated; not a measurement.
{"formula": "Cu(NO3)2", "space_group": "Pmn2_1", "property": "band gap", "method": {"name": "HSE06, without phonons or spin–orbit coupling", "program": "dft", "known_error": "In our tests on nine magnetic oxides of copper, HSE06's gap was always wider than the measured one, by 1.4 eV on average."}, "notes": ["Excitations within a partly filled d shell can absorb light far below this gap.", "Coordinates of k are in the reciprocal axes of the conventional cell.", "The remaining notes are on the crystal's structure and ground state.", "r²SCAN can choose the wrong magnetic order, or give one to a crystal that really has none."], "values": {"band_gap_eV": 3.96, "gap_type": "direct", "valence_top_at": "zone-boundary point k = (0, 0.5, 0)", "conduction_bottom_at": "zone-boundary point k = (0, 0.5, 0)", "least_direct_gap_eV": 3.96, "sizes_of_the_largest_moments_within_atomic_spheres_μB": {"Cu": 0.76}}, "structure": {"cell": {"a": 11.123, "b": 5.078, "c": 8.36}, "sites": [["Cu", "4b", 0.249, 0.2259, 0], ["N", "2a", 0, 0.2297, 0.0413], ["N", "2a", 0, 0.7812, 0.4735], ["N", "4b", 0.2105, 0.2301, 0.67], ["O", "2a", 0, 0.0484, 0.9465], ["O", "2a", 0, 0.6657, 0.6002], ["O", "4b", 0.0962, 0.3322, 0.0952], ["O", "4b", 0.096, 0.8488, 0.401], ["O", "4b", 0.2014, 0.3798, 0.7896], ["O", "4b", 0.2117, 0.3202, 0.5339], ["O", "4b", 0.2182, 0.9838, 0.6949]], "relaxed_in": "r²SCAN", "starting_structure": "a calculated one from the Materials Project"}, "ground_state": {"method": "r²SCAN", "program": "dft", "energy_above_hull_meV_per_atom": 0, "band_gap_eV": 1.41, "magnetic_order": "antiferromagnetic"}, "notes_on_the_results": {"notes": ["The conduction bands are as low at the zone-boundary point k = (0.5, 0.5, 0), to within 0.01 eV."]}, "run_times": {"this_property": ["HSE06 single point with band energies (36 atoms, 16 k-points, bands at 1 k-point, spin-polarised): 8.4 min on 16 vCPUs (AMD EPYC)."]}}